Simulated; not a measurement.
{"formula": "La2Ir2In3", "space_group": "C2/m", "property": "relaxed structure and formation energy", "method": {"name": "r²SCAN", "program": "dft", "known_error": "On alloys and other crystals with few anions or none in our tests, it missed measured formation enthalpies by 0.05 eV per atom and volumes by 1.5% on average. Its competing phases and elements may have used any of our builds. Put on one zero, their energies agreed within 0.13 meV per atom in nine of ten, but about one magnetic run in fifty ended in another state."}, "notes": ["A learned potential took the relaxation's first steps, and DFT finished it. No distortion of lower symmetry was looked for, except any that an order of spins or orbitals brings, so the crystal may be unstable against one.", "The values with spin–orbit coupling rest on a further run, with no atom moved. All the others leave it out.", "The hull is built from a list of measured and predicted phases of these elements, in the same method. Most of those were relaxed by a learned potential and then loosely by DFT, which in a few left the potential's cell as it was.", "In our tests the cohesive energies of 22 transition metals missed by 0.4 eV per atom on average, and a compound carries its elements' errors in proportion.", "The states at the Fermi level are averaged over about 0.1 eV.", "A label such as In1 counts that element's sites, in the structure's order.", "The formation energy is relative to double hcp La, fcc Ir and tetragonal In.", "Our list of phases has no other structure of this formula, so none was compared."], "values": {"formation_energy_eV_per_atom": -0.681, "energy_above_hull_meV_per_atom": 52, "cohesive_energy_eV_per_atom": 4.87, "band_gap_eV": 0.0, "states_at_fermi_level_per_eV_per_atom": 0.55, "unenhanced_sommerfeld_coefficient_mJ_per_K2_per_mol_of_atoms": 1.3, "density_g_per_cm3": 10.16, "volume_Å3_per_atom": 23.5, "magnetic_order": "none", "formation_energy_with_spin_orbit_eV_per_atom": -0.673, "band_gap_with_spin_orbit_eV": 0.0, "states_at_fermi_level_with_spin_orbit_per_eV_per_atom": 0.54, "dimensions_of_bonding": 3, "is_polar": false, "nearest_neighbours_Å": {"Ir–In": 2.77, "La–Ir": 3.11}, "neighbours": {"La": "4 Ir (2 at 3.11, 1 at 3.12 and 1 at 3.19 Å), 8 In at 3.38 to 3.56 Å and 2 La at 3.86 Å", "Ir": "5 In (2 at 2.77, 1 at 2.81 and 2 at 2.93 Å), 4 La (2 at 3.11, 1 at 3.12 and 1 at 3.19 Å) and 1 Ir at 3.31 Å", "In1": "4 Ir at 2.77 Å, 2 In at 3.12 Å and 6 La (2 at 3.43 and 4 at 3.48 Å) [distorted icosahedron]", "In2": "3 Ir (1 at 2.81 and 2 at 2.93 Å), 4 In (1 at 3.12, 2 at 3.14 and 1 at 3.30 Å) and 5 La (2 at 3.38, 1 at 3.40 and 2 at 3.56 Å) [distorted cuboctahedron]"}, "lowest_mixture_of_other_formulas": [{"formula": "LaIrIn2", "space_group": "Cmcm", "share_of_atoms": 0.571, "formation_energy_eV_per_atom": -0.701, "structure_is_from": "the Materials Project"}, {"formula": "LaIrIn", "space_group": "Pnma", "share_of_atoms": 0.429, "formation_energy_eV_per_atom": -0.775, "structure_is_from": "Alexandria"}], "energy_above_that_mixture_meV_per_atom": 52}, "structure": {"cell": {"a": 10.581, "b": 4.431, "c": 7.65, "beta": 113.49}, "sites": [["La", "4i", 0.3535, 0, 0.217], ["Ir", "4i", 0.3575, 0, 0.8026], ["In", "2a", 0, 0, 0], ["In", "4i", 0.1352, 0, 0.444]], "relaxed_in": "r²SCAN", "before_relaxation": {"source": "a calculated one from the Alexandria database", "space_group": "C2/m", "cell": {"a": 10.514, "b": 4.463, "c": 7.667, "beta": 112.61}, "sites": [["La", "4i", 0.3537, 0, 0.2149], ["Ir", "4i", 0.3565, 0, 0.8007], ["In", "2a", 0, 0, 0], ["In", "4i", 0.1328, 0, 0.444]]}}, "notes_on_the_results": {"notes": ["No lower state came from starting with parallel or opposed spins."]}, "run_times": {"relaxation_and_ground_state": ["The learned potential PET-MAD, first guess at the structure, which DFT may not use (7 atoms): 12 s on 4 vCPUs (AMD EPYC).", "r²SCAN single point, 9 runs (7 atoms): from 11 s (192 k-points, light settings) to 28 s (525 k-points) on 4 vCPUs (AMD EPYC), summing to 2.9 min.", "r²SCAN single point, 4 runs (14 atoms, spin-polarised, light settings): from 11 s (96 k-points) to 27 s (120 k-points) on 16 vCPUs (AMD EPYC), summing to 68 s.", "r²SCAN relaxation (7 atoms, 240 k-points, 6 steps): 14 s on 16 vCPUs (AMD EPYC).", "r²SCAN single point with band energies (7 atoms, 288 k-points, bands at 386 k-points): 12 s on 16 vCPUs (AMD EPYC).", "r²SCAN single point with density of states (7 atoms, 108 k-points, 864-point k-mesh for the density of states): 8 s on 16 vCPUs (AMD EPYC).", "r²SCAN+SOC single point with density of states (7 atoms, 108 k-points, 864-point k-mesh for the density of states): 29 s on 16 vCPUs (AMD EPYC).", "Together these used 47 vCPU-minutes."]}}